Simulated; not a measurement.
{"formula": "YCrO4", "space_group": "I4_1/amd", "property": "relaxed structure and ground state", "method": {"name": "B3LYP", "program": "dft", "in_general": "The crystal is relaxed with density functional theory in a plane-wave PAW code, using B3LYP, a hybrid functional that was fitted to molecules, with a fifth of exact exchange, with spin. DFT starts from a learned potential's guess (PET-MAD or PET-OMat) where that lies near the starting structure, and from the starting structure too where the guess goes far. A few collinear magnetic orders are tried wherever a moment survives, and the relaxation keeps the starting symmetry unless such an order lowers it. All this is at 0 K, for perfectly ordered crystals, without zero-point energy, spin–orbit coupling, a Hubbard U or long-range dispersion forces. Here r²SCAN relaxes each crystal first and searches its magnetic orders. B3LYP then relaxes it again on a coarser k-mesh, and its energy is corrected to the usual mesh by the change that r²SCAN shows between the two. In HSE06, where we tested it, that leaves an error of about 2 meV per atom in an insulator, and up to 20 in a metal. Where both functionals give a crystal no moments and a gap of over 0.15 eV, and r²SCAN shows that the coarser mesh displaces its structure, that is corrected in the same way."}, "caution": "Some of these results are doubtful; see the notes after them.", "values": {"volume_Å3_per_atom": 13.43, "density_g_per_cm3": 4.22, "formation_energy_eV_per_atom": -2.824, "band_gap_eV": 2.39, "least_direct_gap_eV": 2.49, "magnetic_order": "antiferromagnetic", "net_spin_moment_μB_per_formula_unit": 0.0, "largest_atomic_spin_moment_μB": 0.76}, "structure": {"origin_choice": 2, "cell": {"a": 7.167, "c": 6.276}, "sites": [["Y", "4a", 0, 0.75, 0.125], ["Cr", "4b", 0, 0.25, 0.375], ["O", "16h", 0, 0.0686, 0.2024]], "relaxed_in": "B3LYP", "starting_structure": "a measured one from the Crystallography Open Database", "before_relaxation": {"space_group": "I4_1/amd", "origin_choice": 2, "cell": {"a": 7.112, "c": 6.251}, "sites": [["Y", "4a", 0, 0.75, 0.125], ["Cr", "4b", 0, 0.25, 0.375], ["O", "16h", 0, 0.068, 0.207]]}}, "measured": ["Measured at an unlisted temperature: a = 7.112 Å and c = 6.251 Å (Comptes Rendus Hebdomadaires des Seances de l'Academie des Sciences 259, 411, 1964; COD 1008143). The relaxed volume is 2.0% larger. In the measured cell, the relaxed fractional coordinates put every atom within 0.03 Å of its measured place."], "notes_on_the_results": {"notes": ["Relaxed YCrO₄: space group I4_1/amd, 12 atoms in the primitive cell, 13.43 Å³ per atom, 4.22 g/cm³", "Neighbours: Y has 8 O (4 at 2.33 and 4 at 2.43 Å) [distorted YO₈ triangular dodecahedron]. Cr has 4 O at 1.69 Å [CrO₄ tetrahedron, angles 100 to 114°]. O has 1 Cr at 1.69 Å and 2 Y at 2.33 and 2.43 Å. The shortest Y–Cr distance is 3.14 Å, Y–Y 3.91 Å and Cr–Cr 3.91 Å.", "Formation energy: −2.824 eV per atom, from hcp Y (space group P6_3/mmc, antiferromagnetic in the lowest state that our search found in B3LYP, unlike the real metal), antiferromagnetic bcc Cr (space group Im-3m) and O₂ molecules.", "Magnetism: antiferromagnetic, with no net moment. Spins are opposed in 1/4 of the Cr–Cr pairs at 3.91 Å. The spins form (101) layers 1.2 to 3.5 Å apart, two up and two down. The moments within atomic spheres, whose radii are about 0.4 of each atom's shortest bond and so grow with it, are Cr ±0.76 μB. r²SCAN searched the magnetic orders from 16 collinear starts, and its best with opposed spins was then relaxed in B3LYP, as were parallel spins. In B3LYP it lies 2.7 meV per Cr below them. In r²SCAN itself, the best order with opposed spins lies 16.3 meV per Cr above parallel spins.", "This state shifts atoms by up to 0.05 Å, which is averaged out in the structure above.", "r²SCAN had relaxed the crystal to 13.17 Å³ per atom.", "The first relaxation, in r²SCAN, ended with no gap, so B3LYP was also started from the starting structure. That start ended within 4 meV per atom of the first, which is too near to rank them on these k-meshes. The first one's result is given.", "Band gap (B3LYP): 2.39 eV, indirect. The least direct gap is 2.49 eV. That is in the zone of the magnetic cell, which is twice as large as the crystal's primitive cell and folds its bands. On this structure r²SCAN's gap is 0.37 eV, and its least direct gap is 0.42 eV."]}, "run_times": {"this_calculation": ["r²SCAN single point, 31 runs: from 4 s (12 atoms, 5×5×5 k-mesh, light settings) to 28 s (24 atoms, 54 k-points, spin-polarised, light settings) on 4 vCPUs, summing to 6.0 min.", "r²SCAN single point, 18 runs (spin-polarised): from 8 s (24 atoms, 64 k-points, light settings) to 1.9 min (24 atoms, 288 k-points) on 16 vCPUs, summing to 7.7 min.", "r²SCAN relaxation, 2 runs (12 atoms, 256 k-points, spin-polarised): 11 s (7 steps) and 19 s (8 steps) on 16 vCPUs.", "r²SCAN+U single point, 21 runs: from 5 s (12 atoms, 72 k-points, light settings) to 35 s (24 atoms, 36 k-points, spin-polarised, light settings) on 4 vCPUs, summing to 4.7 min.", "r²SCAN+U single point, 8 runs (24 atoms, spin-polarised): from 11 s (48 k-points, light settings) to 36 s (128 k-points) on 16 vCPUs, summing to 2.8 min.", "r²SCAN+U search for the lowest filling of the orbitals, 4 runs (12 atoms, 3×3×3 k-mesh, spin-polarised, light settings): 7 s to 2.4 min each on 4 vCPUs, summing to 4.2 min.", "B3LYP single point, 5 runs (spin-polarised): from 33 s (12 atoms, 128 k-points) to 1.9 min (24 atoms, 30 k-points) on 16 vCPUs, summing to 4.8 min.", "B3LYP single point, 2 runs (24 atoms, 64 k-points, spin-polarised): 49 to 69 s each on 32 vCPUs.", "PBEsol+U single point, 10 runs (spin-polarised): from 4 s (12 atoms, 3×3×3 k-mesh) to 16 s (24 atoms, 9 k-points) on 4 vCPUs, summing to 85 s.", "PBEsol+U search for the lowest filling of the orbitals, 4 runs (spin-polarised, light settings): from 81 s (12 atoms, 3×3×3 k-mesh) to 2.5 min (24 atoms, 9 k-points) on 4 vCPUs, summing to 6.9 min.", "B3LYP single point, 4 runs (12 atoms, 128 k-points, spin-polarised): 1.8 to 3.0 min each on 16 vCPUs (Intel Xeon), summing to 9.8 min.", "B3LYP single point, 2 runs (24 atoms, 64 k-points, spin-polarised): 13 to 23 min each on 32 vCPUs (AMD EPYC).", "B3LYP relaxation, 2 runs (12 atoms, 128 k-points, spin-polarised): 16 min (6 steps) and 22 min (8 steps) on 16 vCPUs (Intel Xeon).", "B3LYP relaxation, 2 runs (24 atoms, 64 k-points, spin-polarised, 7 steps): 54 to 70 min each on 32 vCPUs (AMD EPYC).", "r²SCAN+U single point (12 atoms, 72 k-points, light settings): 7 s on 4 vCPUs (Intel Xeon).", "r²SCAN single point with band energies, 2 runs (24 atoms, 288 k-points, spin-polarised): 95 s (bands at 33 k-points) and 2.5 min (bands at 135 k-points) on 16 vCPUs (Intel Xeon).", "B3LYP single point with band energies (24 atoms, 30 k-points, bands at 3 k-points, spin-polarised): 2.9 min on 16 vCPUs (Intel Xeon).", "Together these used 107 vCPU-hours."]}}